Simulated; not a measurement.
{"formula": "WRu3", "space_group": "P6_3/mmc", "property": "relaxed structure and formation energy", "method": {"name": "r²SCAN", "program": "dft", "known_error": "On alloys and other crystals with few anions or none in our tests, it missed measured formation enthalpies by 0.05 eV per atom and volumes by 1.5% on average. Its competing phases and elements may have used one too. Put on one zero, their energies agreed within 0.13 meV per atom in nine of ten, but about one magnetic run in fifty ended in another state."}, "notes": ["A learned potential took the relaxation's first steps, and DFT finished it. No distortion of lower symmetry was looked for, except any that an order of spins or orbitals brings, so the crystal may be unstable against one.", "The values with spin–orbit coupling rest on a further run, with no atom moved. All the others leave it out.", "The hull is built from a list of measured and predicted phases of these elements, in the same method. Most of those were relaxed by a learned potential and then loosely by DFT, which in a few left the potential's cell as it was.", "In our tests the cohesive energies of 22 transition metals missed by 0.4 eV per atom on average, and a compound carries its elements' errors in proportion.", "The states at the Fermi level are averaged over about 0.1 eV.", "The formation energy is relative to bcc W and hcp Ru.", "Our list of phases has no other structure of this formula, so none was compared.", "The relaxed crystal is itself among the listed phases, one from the Materials Project."], "structure": {"cell": {"a": 5.468, "c": 4.338}, "sites": [["W", "2c", "1/3", "2/3", 0.25], ["Ru", "6h", 0.8333, 0.6666, 0.25]], "relaxed_in": "r²SCAN", "before_relaxation": {"source": "a calculated one from the Materials Project", "space_group": "P6_3/mmc", "cell": {"a": 5.471, "c": 4.354}, "sites": [["W", "2c", "1/3", "2/3", 0.25], ["Ru", "6h", 0.8337, 0.6674, 0.25]]}}, "values": {"formation_energy_eV_per_atom": -0.051, "energy_above_hull_meV_per_atom": 0, "cohesive_energy_eV_per_atom": 6.77, "band_gap_eV": 0.0, "states_at_fermi_level_per_eV_per_atom": 1.0, "unenhanced_sommerfeld_coefficient_mJ_per_K2_per_mol_of_atoms": 2.35, "density_g_per_cm3": 14.4, "volume_Å3_per_atom": 14.04, "magnetic_order": "none", "formation_energy_with_spin_orbit_eV_per_atom": -0.046, "band_gap_with_spin_orbit_eV": 0.0, "states_at_fermi_level_with_spin_orbit_per_eV_per_atom": 1.02, "dimensions_of_bonding": 3, "is_polar": false, "nearest_neighbours_Å": {"W–Ru": 2.68}, "neighbours": {"W": "12 Ru (6 at 2.68 and 6 at 2.73 Å) [anticuboctahedron]", "Ru": "4 W (2 at 2.68 and 2 at 2.73 Å) and 8 Ru (4 at 2.68 and 4 at 2.73 Å) [anticuboctahedron]"}, "shortest_distances_of_other_pairs_Å": {"W–W": 3.83}, "lowest_mixture_of_other_formulas": [{"formula": "W3Ru13", "space_group": "P-6m2", "share_of_atoms": 0.923, "formation_energy_eV_per_atom": -0.052, "structure_is_from": "our own calculations"}, {"formula": "W", "share_of_atoms": 0.077}], "energy_above_that_mixture_meV_per_atom": -3}, "notes_on_the_results": {"notes": ["No lower state came from starting with parallel or opposed spins."]}, "run_times": {"relaxation_and_ground_state": ["The learned potential PET-MAD, first guess at the structure, which DFT may not use (8 atoms): 11 s on 4 vCPUs (Intel Xeon).", "r²SCAN single point, 18 runs: from 4 s (8 atoms, 384 k-points, light settings) to 48 s (16 atoms, 192 k-points, spin-polarised, light settings) on 4 vCPUs, summing to 5.7 min.", "r²SCAN relaxation (8 atoms, 441 k-points, 7 steps): 14 s on 4 vCPUs (Intel Xeon Platinum 8488C).", "r²SCAN single point with band energies (8 atoms, 441 k-points, bands at 166 k-points): 18 s on 4 vCPUs (Intel Xeon Platinum 8124M).", "r²SCAN single point with density of states (8 atoms, 189 k-points, 1,512-point k-mesh for the density of states): 35 s on 4 vCPUs (AMD EPYC 7R43).", "r²SCAN+SOC single point with density of states (8 atoms, 189 k-points, 1,512-point k-mesh for the density of states): 22 s on 4 vCPUs (AMD EPYC 9R45).", "Together these used 30 vCPU-minutes."]}}